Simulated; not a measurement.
{"formula": "HfNbO4", "space_group": "I4_1md", "property": "infrared spectrum", "method": {"name": "PBEsol+U (U = 3.5 eV on Nb), from the harmonic vibrations at Γ and the Born charges", "program": "dft", "known_error": "In our tests of r²SCAN on 200 measured infrared and Raman lines of 41 crystals, half of the frequencies were within 1.6% and nine in ten within 7%, soft ones worst, but no intensity was compared with a measurement; none of those tests was on a magnet or was in PBEsol+U."}, "notes": ["By symmetry, the optical modes are 6B1 + 2B2, seen in Raman spectra alone; 5A1 + 9E, seen in both Raman and infrared spectra; and 2A2, seen in neither.", "Only a few kinds of bond are examined in naming a mode's motion, so it may also stretch others.", "The magnetic order has less symmetry than the atoms, and the modes are averaged over its domains, so any splitting that it causes is left out.", "The lines are at their harmonic, transverse frequencies. Stability away from Γ wasn't calculated. Intensities are areas, averaged over directions and for a mole of the formula as it's written. A relative one has the largest as 100, and is null where symmetry forbids the line. Brackets give the direction of the field that is absorbed. Only the main shares of the kinetic energy are given.", "The values leave out spin–orbit coupling.", "The remaining notes are on the crystal's structure and ground state.", "r²SCAN can choose the wrong magnetic order, or give one to a crystal that really has none."], "caution": "The crystal's structure or ground state is in some doubt; see the notes after the results.", "structure": {"cell": {"a": 6.786, "c": 6.414}, "sites": [["Hf", "4a", 0, 0, 0], ["Nb", "4a", 0, 0, 0.5034], ["O", "8b", 0, 0.2944, 0.4991], ["O", "8b", 0, 0.3047, 0.0039]], "relaxed_in": "r²SCAN", "starting_structure": "a calculated one from the Alexandria database"}, "values": {"infrared_active_lines": 14, "strongest_line_cm-1": 464, "its_intensity_km_per_mol": 2394, "total_intensity_km_per_mol": 8773, "highest_polar_longitudinal_frequency_cm-1": 756, "lines": [{"frequency_cm-1": 91, "symmetry": "E (⊥ c)", "relative_intensity": 4, "raman_active": true, "kinetic_energy": "Hf 47%, Nb 29%, O 24%"}, {"frequency_cm-1": 97, "symmetry": "B1", "relative_intensity": null, "raman_active": true, "kinetic_energy": "Hf 69%, Nb 26%"}, {"frequency_cm-1": 124, "symmetry": "B2", "relative_intensity": null, "raman_active": true, "kinetic_energy": "O 100%"}, {"frequency_cm-1": 174, "symmetry": "E (⊥ c)", "relative_intensity": 21, "raman_active": true, "kinetic_energy": "Hf 62%, O 24%"}, {"frequency_cm-1": 198, "symmetry": "E (⊥ c)", "relative_intensity": 30, "raman_active": true, "kinetic_energy": "O 86%"}, {"frequency_cm-1": 207, "symmetry": "E (⊥ c)", "relative_intensity": 36, "raman_active": true, "kinetic_energy": "O 56%, Nb 40%"}, {"frequency_cm-1": 228, "symmetry": "B2", "relative_intensity": null, "raman_active": true, "kinetic_energy": "O 100%"}, {"frequency_cm-1": 231, "symmetry": "A2", "relative_intensity": null, "raman_active": false, "kinetic_energy": "O 100%"}, {"frequency_cm-1": 243, "symmetry": "A1 (∥ c)", "relative_intensity": 43, "raman_active": true, "kinetic_energy": "Hf 43%, O 41%, Nb 16%"}, {"frequency_cm-1": 270, "symmetry": "B1", "relative_intensity": null, "raman_active": true, "kinetic_energy": "Nb 66%, Hf 30%"}, {"frequency_cm-1": 275, "symmetry": "E (⊥ c)", "relative_intensity": 8, "raman_active": true, "kinetic_energy": "Nb 79%, Hf 19%"}, {"frequency_cm-1": 299, "symmetry": "A1 (∥ c)", "relative_intensity": 59, "raman_active": true, "kinetic_energy": "Nb 55%, O 42%", "motion": "stretches Nb–O"}, {"frequency_cm-1": 366, "symmetry": "A2", "relative_intensity": null, "raman_active": false, "kinetic_energy": "O 100%"}, {"frequency_cm-1": 413, "symmetry": "E (⊥ c)", "relative_intensity": 1, "raman_active": true, "kinetic_energy": "O 99%", "motion": "stretches Nb–O and Hf–O"}, {"frequency_cm-1": 419, "symmetry": "B1", "relative_intensity": null, "raman_active": true, "kinetic_energy": "O 92%", "motion": "stretches Nb–O and Hf–O"}, {"frequency_cm-1": 455, "symmetry": "A1 (∥ c)", "relative_intensity": 7, "raman_active": true, "kinetic_energy": "O 99%", "motion": "stretches Nb–O"}, {"frequency_cm-1": 455, "symmetry": "B1", "relative_intensity": null, "raman_active": true, "kinetic_energy": "O 98%", "motion": "stretches Nb–O and Hf–O"}, {"frequency_cm-1": 464, "symmetry": "E (⊥ c)", "relative_intensity": 100, "raman_active": true, "kinetic_energy": "O 96%", "motion": "stretches Nb–O"}, {"frequency_cm-1": 474, "symmetry": "E (⊥ c)", "relative_intensity": 39, "raman_active": true, "kinetic_energy": "O 98%", "motion": "stretches Nb–O and Hf–O"}, {"frequency_cm-1": 529, "symmetry": "E (⊥ c)", "relative_intensity": 17, "raman_active": true, "kinetic_energy": "O 96%", "motion": "stretches Hf–O"}, {"frequency_cm-1": 596, "symmetry": "A1 (∥ c)", "relative_intensity": 0, "raman_active": true, "kinetic_energy": "O 100%", "motion": "stretches Hf–O"}, {"frequency_cm-1": 676, "symmetry": "A1 (∥ c)", "relative_intensity": 0, "raman_active": true, "kinetic_energy": "O 99%", "motion": "stretches Hf–O and Nb–O"}, {"frequency_cm-1": 679, "symmetry": "B1", "relative_intensity": null, "raman_active": true, "kinetic_energy": "O 99%", "motion": "stretches Hf–O and Nb–O"}, {"frequency_cm-1": 786, "symmetry": "B1", "relative_intensity": null, "raman_active": true, "kinetic_energy": "O 100%", "motion": "stretches Hf–O and Nb–O"}]}, "ground_state": {"method": "r²SCAN", "program": "dft", "energy_above_hull_meV_per_atom": 87, "magnetic_order": "antiferromagnetic"}, "notes_on_the_results": {"notes": ["In r²SCAN the gap is under 0.3 eV, so the crystal was relaxed again in PBEsol+U, with a U of 3.5 eV on Nb. These results are for that crystal, and the structure that is given is the one from which it began. The new cell is 0.3% smaller, and its gap on the k-mesh is 1.56 eV.", "The Born charges, as means over directions and each element's atoms, are 5.94 for Hf, 5.52 for Nb and −2.87 for O. A line's dipole needn't follow from the mean Born charges, since their principal values run from 4.34 to 7.09 for Nb and from −4.69 to −1.29 for O.", "The remaining notes are on the crystal's structure and ground state.", "Against the structure on which the magnetic orders were first compared, the lowest one's relaxation strains the crystal by up to 1.0% and shifts atoms by up to 0.07 Å.", "Without a U, the gap in r²SCAN of a compound with moments on an open d shell can be several times too narrow."]}, "run_times": {"this_property": ["PBEsol+U single point, 4 runs (24 atoms, spin-polarised): from 15 s (18 k-points, light settings) to 41 s (32 k-points) on 4 vCPUs (AMD EPYC), summing to 1.8 min.", "PBEsol+U single point (24 atoms, 128 k-points, spin-polarised): 28 s on 16 vCPUs (AMD EPYC).", "PBEsol+U search for the lowest filling of the orbitals, 2 runs (24 atoms, 16 k-points, spin-polarised, light settings): 15 s to 2.9 min each on 4 vCPUs (AMD EPYC).", "PBEsol+U relaxation (24 atoms, 32 k-points, spin-polarised, 6 steps): 24 s on 16 vCPUs (AMD EPYC).", "PBEsol+U single point with band energies, 2 runs (24 atoms, 128 k-points, spin-polarised): 37 s (bands at 45 k-points) and 54 s (bands at 76 k-points) on 16 vCPUs (AMD EPYC).", "PBEsol+U DFPT Γ-point phonons, permittivity and Born charges with their ground state (24 atoms, 63 k-points, 128-point k-mesh for the field's response in a reduced basis, spin-polarised): 1.7 h on 16 vCPUs (AMD EPYC).", "Together these used 28 vCPU-hours."]}}